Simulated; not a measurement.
{"formula": "MnScF5", "space_group": "C2/c", "property": "relaxed structure and formation energy", "method": {"name": "r²SCAN+U (U = 1.7 eV on Mn)", "program": "dft", "known_error": "On oxides and halides with a U in our tests, it missed measured formation enthalpies by 0.03 eV per atom and volumes by 1% on average. Its competing phases and elements may have used any of our builds. Put on one zero, their energies agreed within 0.13 meV per atom in nine of ten, but about one magnetic run in fifty ended in another state."}, "notes": ["A learned potential took the relaxation's first steps, and DFT finished it. No distortion of lower symmetry was looked for, except any that an order of spins or orbitals brings, so the crystal may be unstable against one.", "The hull is built from a list of measured and predicted phases of these elements, in the same method. Most of those were relaxed by a learned potential and then loosely by DFT, which in a few left the potential's cell as it was.", "The energies of the metals with a U, and of O₂, F₂ and Cl₂, each have a shift that is fitted to measured formation enthalpies.", "In our tests on fluorides of Cr and Co, the method favoured the metal's higher valence by about 0.2 eV per metal atom, which bears on the energy above the hull.", "A label such as F1 counts that element's sites, in the structure's order.", "The formation energy is relative to Mn's fitted energy, hcp Sc (ferromagnetic in r²SCAN, unlike the real metal; the moments lower that metal by about 40 meV per Sc atom) and F₂'s fitted energy.", "Our list of phases has no other structure of this formula, so none was compared.", "In our tests on five chlorides and bromides, the gap in r²SCAN with a U was up to 1.5 eV too narrow. We have tested no fluoride, whose gap may be several eV too narrow.", "r²SCAN+U can choose the wrong magnetic order, or give one to a crystal that really has none."], "caution": "Some of these results are doubtful; see the notes after them.", "values": {"formation_energy_eV_per_atom": -3.665, "energy_above_hull_meV_per_atom": 42, "band_gap_eV": 4.53, "gap_is_direct": false, "least_direct_gap_eV": 4.56, "density_g_per_cm3": 3.26, "volume_Å3_per_atom": 14.18, "magnetic_order": "antiferromagnetic", "kind_of_order_is_decided_in_this_method": true, "net_moment_μB_per_formula_unit": 0.0, "dimensions_of_bonding": 3, "is_polar": false, "nearest_neighbours_Å": {"Sc–F": 1.99, "Mn–F": 2.02}, "neighbours": {"Mn": "7 F at 2.02 to 2.60 Å [distorted MnF₇ pentagonal bipyramid]", "Sc": "6 F (2 at 1.99, 2 at 2.00 and 2 at 2.05 Å) [ScF₆ octahedron, angles 83 to 97°]", "F1": "2 Sc at 2.05 Å (141° apart) and 1 Mn at 2.34 Å", "F2": "1 Sc at 2.00 Å and 2 Mn at 2.12 and 2.60 Å", "F3": "1 Sc at 1.99 Å and 1 Mn at 2.02 Å (Sc–F–Mn 168°)"}, "shortest_distances_of_other_pairs_Å": {"Mn–Sc": 3.59, "Sc–Sc": 3.87, "Mn–Mn": 3.89}, "lowest_mixture_of_other_formulas": [{"formula": "ScF3", "space_group": "Pm-3m", "share_of_atoms": 0.571, "formation_energy_eV_per_atom": -4.272, "structure_is_from": "the Materials Project"}, {"formula": "MnF2", "space_group": "P4_2/mnm", "share_of_atoms": 0.429, "formation_energy_eV_per_atom": -2.953, "structure_is_from": "the Materials Project"}], "energy_above_that_mixture_meV_per_atom": 42}, "structure": {"cell": {"a": 8.868, "b": 6.446, "c": 7.732, "beta": 116.11}, "sites": [["Mn", "4e", 0, 0.4698, 0.25], ["Sc", "4a", 0, 0, 0], ["F", "4e", 0, 0.1072, 0.25], ["F", "8f", 0.0245, 0.3026, 0.9579], ["F", "8f", 0.2467, 0.0431, 0.6349]], "relaxed_in": "r²SCAN+U (U = 1.7 eV on Mn)", "before_relaxation": {"source": "a calculated one from the Alexandria database", "space_group": "C2/c", "cell": {"a": 8.984, "b": 6.531, "c": 7.841, "beta": 116.19}, "sites": [["Mn", "4e", 0, 0.471, 0.25], ["Sc", "4a", 0, 0, 0], ["F", "4e", 0, 0.1066, 0.25], ["F", "8f", 0.0209, 0.3019, 0.9566], ["F", "8f", 0.2462, 0.038, 0.633]]}}, "notes_on_the_results": {"notes": ["In a separate calculation of its elastic constants at 0 K, a strain lowered the structure's energy, so it came out mechanically unstable. These values are for it undistorted.", "Through its 7 F, Mn shares edges with 2 Mn and 2 Sc, and corners with 4 Sc. Through its 6 F, Sc shares edges with 2 Mn, and corners with 4 Mn and 2 Sc (Sc–F–Sc 141°).", "Occupations of the d shells' natural orbitals, out of 1 for each spin, with U = 1.7 eV on Mn: Mn, majority 1.00 × 3, 0.99, 0.98 and minority 0.07, 0.04, 0.03, 0.02 × 2.", "The band gap is indirect, from a point near k = (0.68, 0, −0.6) to Γ. The least direct gap lies at Γ. Here k is in the reciprocal axes of the conventional cell."]}, "run_times": {"relaxation_and_ground_state": ["The learned potential PET-OMat, first guess at the structure, which DFT may not use (14 atoms): 10 s on 4 vCPUs (AMD EPYC).", "r²SCAN+U single point, 8 runs (spin-polarised): from 10 s (14 atoms, 32 k-points, light settings) to 19 s (28 atoms, 16 k-points, light settings) on 4 vCPUs (AMD EPYC), summing to 1.8 min.", "r²SCAN+U single point, 8 runs (spin-polarised): from 8 s (28 atoms, 24 k-points, light settings) to 18 s (14 atoms, 245 k-points) on 16 vCPUs (AMD EPYC), summing to 86 s.", "r²SCAN+U relaxation (14 atoms, 48 k-points, spin-polarised, 6 steps): 12 s on 16 vCPUs (AMD EPYC).", "r²SCAN+U single point with band energies, 2 runs (14 atoms, 245 k-points, spin-polarised): 21 s (bands at 36 k-points) and 29 s (bands at 109 k-points) on 16 vCPUs (AMD EPYC).", "Together these used 47 vCPU-minutes."]}}